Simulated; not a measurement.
{"material": "I4/mmm Gd₂BiO₂(001) on P6₃/mmc TiSe(10-10)", "family": "joints between two conductors", "design": {"substrate": "TiSe", "film": "Gd2BiO2", "fit": 1}, "method": "One abrupt interface between two stoichiometric slabs in vacuum, at 0 K, with the film strained to the substrate. Each crystal was relaxed beforehand in r²SCAN+rVV10 in VASP. The learned potential PET-MAD ranked its faces and endings, and with D3 chose the arrangement, and but for a ferromagnet set the film's thinning and inner displacements and each slab's far face, which DFT holds as they are. r²SCAN+rVV10 in our DFT code (PAW, 480 eV, dipole correction) relaxed up to 6 Å on each side of the interface, and the same atoms of each slab alone, for up to three pairs of endings. The values are those of the pair with the highest work of separation less what its two cuts cost in the potential.", "check_against_measurements": {"summary": "The works were compared with published values for 30 pairs. The 6 pairs of solid elements, whose values rest on estimated surface energies, were 0.27 J/m² off (root mean square), but the 24 of a metal on a carbide, nitride or boride, mostly measured as liquid drops and then raised by 28% (the median by which the solid metals' calculated surface energies exceed their liquids' measured surface tensions), were 1.3 J/m² too high on average, and their differences hardly beat predicting none (1.15 against 1.26 J/m²). The work functions of 41 faces, nearly all of elements, were 0.31 eV off, and 0.11 eV too low on average. Works between other compounds, and the distance, are unchecked. About a fifth of the library was added after this comparison: most of its magnets, ordered alloys and semimetals, every crystal of over 24 atoms, and those with Pr, Nd or a noble gas.", "properties": {"work of separation": {"bar": "missed, with an error in a change of 1.18 J/m², against a bar of 0.45 and 1.44 for predicting no change", "least_change_taken_as_resolved": "1.45 J/m²"}, "contact potential": {"bar": "missed, with an error in a change of 0.41 eV, against a bar of 0.30 and 0.82 for predicting no change", "least_change_taken_as_resolved": "0.45 eV"}}}, "known_limit": "Where our DFT code holds a lanthanide's 4f shell in the core, it uses pslibrary's PAW files with an added f projector. That projector was set by agreement with VASP, so a repeat in VASP isn't wholly independent. Where a line on other endings gives only their values, their warnings weren't printed. Such an ending may have a field, charge in its bands, next to no gap or rearranged atoms, as about half of those in a test of junctions did.", "warnings": ["The 4f electrons of Gd are held in the core, as for a trivalent atom.", "Nothing tests whether the two crystals would react, or whether this interface could be grown. Other faces, endings or oxygen contents can give very different values."], "substrate": {"formula": "TiSe", "space_group": "P6_3/mmc", "lattice_lengths_A": [3.415, 3.415, 6.753], "face": "(10-10)", "cells_in_the_ending": 1, "outer_planes_before_relaxing": "Se, Ti₂ at 1.0 Å, Se at 2.0 Å, Se at 3.0 Å", "bare_work_function_eV": 3.94}, "film": {"formula": "Gd2BiO2", "space_group": "I4/mmm", "lattice_lengths_A": [3.882, 3.882, 13.511], "face": "(001)", "cells_in_the_ending": 1, "outer_planes_before_relaxing": "Gd, O₂ at 1.1 Å, Gd at 2.3 Å", "bare_work_function_eV": 4.11}, "fit": "8 cells of Gd₂BiO₂(001) on 5 of TiSe(10-10), with [010] along [1-21-3], in 115.3 Å² and 160 atoms; the film is strained by −1.7% and −2.8% in the plane and +1.4% along its normal", "values": {"work_of_separation_J_per_m2": 1.81, "shortest_distance_across_A": 2.77, "contact_potential_eV": 0.17}, "standard_errors": {}, "definitions": {"work_of_separation_J_per_m2": "The energy to part the interface into two relaxed slabs, with the film still strained.", "shortest_distance_across_A": "The shortest distance between an atom of the substrate and one of the film.", "contact_potential_eV": "The film's work function less the substrate's, on the bare faces that join."}, "search": ["the learned potential PET-MAD, with D3's dispersion, relaxed 32 placings of 2 pairs of endings, and has a work of separation of 1.81 J/m² for this one", "TiSe ends, before relaxing and in one cell of its face, in Se, Ti₂ at 1.0 Å, Se at 2.0 Å, Se at 3.0 Å", "Gd₂BiO₂ ends, before relaxing and in one cell of its face, in Gd, O₂ at 1.1 Å, Gd at 2.3 Å", "the potential has no spin, and was given Y in place of Gd"], "other_endings": ["in the same DFT with Gd₂BiO₂ ending in Bi, Gd at 2.3 Å, which ranks 0.93 J/m² behind: contact potential +0.98 eV and work of separation 0.82 J/m²"], "bonding": "shortest distance across 2.77 Å (Gd–Se, the film's atom first); contacts within 1.17 times their covalent radii and 0.7 Å of both atoms' shortest: Gd–Se 7.8 per nm² at 2.77–3.51 Å, Gd–Ti 4.3 per nm² at 3.56–3.83 Å", "structure": {"cell_A": [[3.415, 6.753, 0.0], [-13.659, 6.753, 0.0], [0.0, 0.0, 38.4]], "symbols": "Se Ti Ti Se Se Ti Ti Se Se Ti Ti Se Se Ti Ti Se Se Ti Ti Se Se Ti Ti Se Se Ti Ti Se Se Ti Ti Se Se Ti Ti Se Se Ti Ti Se Se Ti Ti Se Se Ti Ti Se Se Ti Ti Se Se Ti Ti Se Se Ti Ti Se Se Ti Ti Se Se Ti Ti Se Se Ti Ti Se Se Ti Ti Se Se Ti Ti Se Bi Gd O O Gd Bi Gd O O Gd Bi Gd O O Gd Bi Gd O O Gd Bi Gd O O Gd Bi Gd O O Gd Bi Gd O O Gd Bi Gd O O Gd Bi Gd O O Gd Bi Gd O O Gd Bi Gd O O Gd Bi Gd O O Gd Bi Gd O O Gd Bi Gd O O Gd Bi Gd O O Gd Bi Gd O O Gd", "substrate_atoms": 80, "positions_from_the_learned_potential_A": [[-10.25, 8.44, 6.95], [-8.54, 6.95, 8.23], [-8.54, 9.93, 8.23], [-10.24, 5.07, 8.81], [-8.54, 8.44, 10.14], [-6.83, 6.71, 10.93], [-6.83, 10.17, 10.94], [-8.54, 11.82, 11.94], [-10.24, 8.45, 12.96], [-8.54, 6.8, 13.95], [-8.52, 10.09, 14.01], [-10.24, 5.1, 14.86], [-8.52, 8.39, 16.05], [-10.27, 6.69, 16.76], [-10.2, 10.19, 16.74], [-8.56, 11.85, 17.91], [-6.83, 8.44, 6.95], [-5.12, 6.95, 8.23], [-5.12, 9.93, 8.23], [-6.83, 5.07, 8.81], [-5.13, 8.44, 10.14], [-3.42, 6.71, 10.93], [-6.83, 3.42, 10.94], [-8.54, 5.07, 11.94], [-6.84, 8.44, 12.95], [-5.13, 6.78, 13.95], [-5.15, 10.11, 13.94], [-6.83, 5.08, 14.81], [-5.21, 8.47, 15.98], [-6.73, 6.6, 16.76], [-6.88, 10.23, 16.7], [-8.47, 5.01, 18.01], [-3.42, 8.44, 6.95], [-1.71, 6.95, 8.23], [-5.12, 3.18, 8.23], [-3.42, 5.07, 8.81], [-1.71, 8.44, 10.14], [-0.0, 6.71, 10.93], [-3.42, 3.42, 10.94], [-5.12, 5.07, 11.94], [-3.44, 8.45, 12.94], [-1.72, 6.8, 13.88], [-5.13, 3.33, 13.91], [-3.42, 5.06, 14.81], [-1.71, 8.43, 15.94], [-3.63, 6.69, 16.67], [-3.5, 10.16, 16.59], [-5.09, 4.73, 17.79], [-0.0, 1.69, 6.95], [-11.95, 6.95, 8.23], [-11.95, 9.93, 8.23], [-10.24, 11.82, 8.81], [-11.96, 8.44, 10.14], [-10.25, 6.71, 10.93], [-10.25, 10.17, 10.94], [1.71, 5.07, 11.94], [0.01, 1.69, 12.94], [-11.96, 6.8, 13.97], [-11.94, 10.09, 13.96], [-10.25, 11.8, 14.85], [-11.95, 8.48, 16.04], [-10.21, 13.43, 16.68], [-0.06, 3.53, 16.7], [1.64, 5.09, 17.95], [-0.0, 8.44, 6.95], [1.7, 6.95, 8.23], [-1.71, 3.18, 8.23], [-0.0, 5.07, 8.81], [-1.71, 1.69, 10.14], [-10.25, 13.46, 10.93], [-0.0, 3.42, 10.94], [-1.71, 5.07, 11.94], [-3.4, 1.69, 12.94], [1.73, 6.78, 13.92], [-1.7, 3.35, 13.93], [0.0, 5.07, 14.78], [-1.61, 1.69, 15.95], [0.13, 6.73, 16.58], [-3.25, 3.41, 16.66], [-1.71, 5.39, 17.73], [-9.5, 10.21, 31.45], [-12.06, 9.36, 28.99], [-10.35, 8.52, 27.85], [-11.21, 11.05, 27.83], [-9.5, 10.21, 26.74], [-12.05, 9.36, 24.5], [-0.93, 1.73, 22.32], [-11.19, 11.01, 21.16], [-10.34, 8.52, 21.04], [-12.05, 9.38, 19.98], [-6.09, 8.52, 31.45], [-8.65, 7.68, 28.99], [-6.94, 6.83, 27.85], [-7.79, 9.36, 27.83], [-6.09, 8.52, 26.74], [-8.64, 7.67, 24.5], [-11.19, 6.88, 22.32], [-7.81, 9.35, 21.11], [-6.96, 6.86, 21.17], [-8.63, 7.66, 19.99], [-2.67, 6.84, 31.45], [-5.23, 5.99, 28.99], [-3.52, 5.14, 27.85], [-4.38, 7.68, 27.83], [-2.67, 6.83, 26.74], [-5.22, 5.99, 24.5], [-7.8, 5.16, 22.35], [-4.36, 7.75, 21.19], [-3.52, 5.15, 21.2], [-5.24, 6.06, 20.18], [0.74, 5.15, 31.45], [-1.82, 4.3, 28.99], [-0.11, 3.46, 27.85], [-0.96, 5.99, 27.83], [0.74, 5.14, 26.74], [-1.81, 4.3, 24.5], [-4.41, 3.42, 22.31], [-0.94, 5.99, 21.16], [-0.08, 3.43, 21.14], [-1.83, 4.25, 20.19], [-11.21, 6.84, 31.45], [-10.35, 12.74, 28.99], [-8.64, 11.9, 27.85], [-12.91, 7.68, 27.83], [-11.21, 6.83, 26.74], [-10.35, 12.74, 24.5], [0.77, 5.13, 22.31], [-12.88, 7.69, 21.1], [-8.63, 11.9, 21.28], [-10.3, 12.7, 20.12], [-7.8, 5.15, 31.45], [-6.94, 11.05, 28.99], [-5.23, 10.21, 27.85], [-9.5, 5.99, 27.83], [-7.79, 5.14, 26.74], [-6.93, 11.05, 24.5], [-9.5, 10.16, 22.32], [-9.49, 6.03, 21.17], [-5.23, 10.22, 21.17], [-6.95, 11.09, 20.15], [-4.38, 3.46, 31.45], [-3.52, 9.36, 28.99], [-1.81, 8.52, 27.85], [-6.08, 4.3, 27.83], [-4.38, 3.45, 26.74], [-3.52, 9.36, 24.5], [-6.1, 8.55, 22.34], [-6.11, 4.31, 21.16], [-1.81, 8.53, 20.99], [-3.56, 9.43, 20.03], [-0.97, 1.77, 31.45], [-0.11, 7.68, 28.99], [1.6, 6.83, 27.85], [-2.67, 2.61, 27.83], [-0.96, 1.77, 26.74], [-0.1, 7.67, 24.5], [-2.64, 6.88, 22.3], [-2.69, 2.54, 21.18], [1.62, 6.82, 21.11], [-0.08, 7.63, 20.01]], "relaxed_positions_A": [[-10.25, 8.44, 6.95], [-8.54, 6.95, 8.23], [-8.54, 9.93, 8.23], [-10.24, 5.07, 8.81], [-8.54, 8.44, 10.14], [-6.83, 6.71, 10.93], [-6.83, 10.17, 10.94], [-8.54, 11.82, 11.94], [-10.24, 8.43, 13.01], [-8.49, 6.78, 13.96], [-8.46, 10.07, 14.17], [-10.24, 5.14, 14.94], [-8.5, 8.26, 16.09], [-10.48, 6.79, 16.86], [-10.02, 10.09, 16.87], [-8.58, 11.86, 18.0], [-6.83, 8.44, 6.95], [-5.12, 6.95, 8.23], [-5.12, 9.93, 8.23], [-6.83, 5.07, 8.81], [-5.13, 8.44, 10.14], [-3.42, 6.71, 10.93], [-6.83, 3.42, 10.94], [-8.54, 5.07, 11.94], [-6.83, 8.44, 12.97], [-5.16, 6.77, 14.05], [-5.17, 10.14, 13.99], [-6.83, 5.04, 14.87], [-5.22, 8.52, 15.96], [-6.55, 6.61, 16.84], [-6.99, 10.18, 16.78], [-8.47, 5.08, 18.08], [-3.42, 8.44, 6.95], [-1.71, 6.95, 8.23], [-5.12, 3.18, 8.23], [-3.42, 5.07, 8.81], [-1.71, 8.44, 10.14], [-0.0, 6.71, 10.93], [-3.42, 3.42, 10.94], [-5.12, 5.07, 11.94], [-3.44, 8.45, 12.97], [-1.7, 6.8, 13.95], [-5.1, 3.34, 14.0], [-3.42, 5.1, 14.88], [-1.68, 8.41, 15.98], [-3.7, 6.75, 16.8], [-3.48, 10.12, 16.66], [-5.06, 4.6, 17.93], [-0.0, 1.69, 6.95], [-11.95, 6.95, 8.23], [-11.95, 9.93, 8.23], [-10.24, 11.82, 8.81], [-11.96, 8.44, 10.14], [-10.25, 6.71, 10.93], [-10.25, 10.17, 10.94], [1.71, 5.07, 11.94], [-0.01, 1.69, 12.96], [-12.02, 6.81, 14.15], [-11.99, 10.1, 13.94], [-10.24, 11.73, 14.92], [-12.01, 8.6, 16.07], [-10.19, 13.45, 16.73], [-0.29, 3.52, 16.82], [1.66, 4.94, 18.02], [-0.0, 8.44, 6.95], [1.7, 6.95, 8.23], [-1.71, 3.18, 8.23], [-0.0, 5.07, 8.81], [-1.71, 1.69, 10.14], [-10.25, 13.46, 10.93], [-0.0, 3.42, 10.94], [-1.71, 5.07, 11.94], [-3.39, 1.68, 12.96], [1.75, 6.74, 13.99], [-1.7, 3.39, 14.01], [0.01, 5.08, 14.85], [-1.62, 1.66, 15.9], [0.23, 6.72, 16.68], [-3.16, 3.41, 16.71], [-1.71, 5.54, 17.85], [-9.52, 10.2, 31.7], [-12.08, 9.35, 29.24], [-10.37, 8.51, 28.09], [-11.22, 11.04, 28.08], [-9.52, 10.2, 26.98], [-12.07, 9.35, 24.74], [-0.96, 1.72, 22.52], [-11.21, 11.0, 21.35], [-10.35, 8.5, 21.23], [-12.05, 9.36, 20.12], [-6.1, 8.51, 31.7], [-8.66, 7.66, 29.24], [-6.95, 6.82, 28.09], [-7.81, 9.35, 28.08], [-6.1, 8.51, 26.98], [-8.65, 7.66, 24.74], [-11.2, 6.86, 22.53], [-7.82, 9.33, 21.31], [-6.97, 6.85, 21.34], [-8.65, 7.65, 20.11], [-2.69, 6.82, 31.7], [-5.25, 5.98, 29.24], [-3.54, 5.13, 28.09], [-4.39, 7.66, 28.08], [-2.69, 6.82, 26.98], [-5.24, 5.97, 24.74], [-7.81, 5.15, 22.55], [-4.37, 7.73, 21.36], [-3.54, 5.13, 21.35], [-5.25, 6.05, 20.29], [0.72, 5.14, 31.7], [-1.83, 4.29, 29.24], [-0.12, 3.44, 28.09], [-0.98, 5.98, 28.08], [0.73, 5.13, 26.98], [-1.83, 4.29, 24.74], [-4.42, 3.41, 22.51], [-0.96, 5.96, 21.34], [-0.1, 3.42, 21.32], [-1.83, 4.22, 20.29], [-11.23, 6.82, 31.7], [-10.37, 12.73, 29.24], [-8.66, 11.89, 28.09], [-12.93, 7.66, 28.08], [-11.22, 6.82, 26.98], [-10.36, 12.73, 24.74], [0.75, 5.11, 22.53], [-12.9, 7.68, 21.3], [-8.65, 11.88, 21.41], [-10.33, 12.7, 20.24], [-7.81, 5.14, 31.7], [-6.95, 11.04, 29.24], [-5.25, 10.2, 28.09], [-9.51, 5.98, 28.08], [-7.81, 5.13, 26.98], [-6.95, 11.04, 24.74], [-9.51, 10.16, 22.53], [-9.51, 6.01, 21.34], [-5.24, 10.21, 21.34], [-6.96, 11.05, 20.26], [-4.4, 3.45, 31.7], [-3.54, 9.35, 29.24], [-1.83, 8.51, 28.09], [-6.1, 4.29, 28.08], [-4.39, 3.44, 26.98], [-3.53, 9.35, 24.74], [-6.11, 8.53, 22.55], [-6.11, 4.3, 21.34], [-1.83, 8.51, 21.16], [-3.57, 9.42, 20.15], [-0.98, 1.76, 31.7], [-0.12, 7.66, 29.24], [1.58, 6.82, 28.09], [-2.68, 2.6, 28.08], [-0.98, 1.76, 26.98], [-0.12, 7.66, 24.74], [-2.66, 6.85, 22.51], [-2.71, 2.52, 21.35], [1.59, 6.8, 21.29], [-0.11, 7.6, 20.14]], "largest_force_eV_per_A": 0.038}, "run_times": ["structure search with the learned potential PET-MAD and D3 (160 atoms): 226 s on 16 vCPUs (AMD EPYC).", "r²SCAN+rVV10 relaxation of a slab in our DFT code, 4 runs (80 to 160 atoms): 246 to 4,306 s each on 16 vCPUs (AMD EPYC, Intel Xeon).", "r²SCAN+rVV10 single point of a slab in our DFT code, 4 runs (80 to 160 atoms): 175 to 1,703 s each on 16 vCPUs (AMD EPYC, Intel Xeon).", "r²SCAN+rVV10 relaxation of a slab in our DFT code (80 atoms): 112 s on 16 vCPUs (Intel Xeon).", "r²SCAN+rVV10 single point of a slab in our DFT code (80 atoms): 78 s on 16 vCPUs (Intel Xeon)."]}